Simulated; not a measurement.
{"formula": "Rb2PtAs2", "space_group": "Cmcm", "property": "lattice thermal conductivity", "of": {"temperature_K": 600}, "method": {"name": "the phonons' Boltzmann equation with three-phonon, four-phonon and isotope scattering, and wave-like tunnelling between branches, on forces from r²SCAN+rVV10", "program": "The DFT code, phono3py 4.13 and FourPhonon 1.3, with our own scripts for the force constants", "known_error": "In our tests near 300 K, some in PBEsol, crystals that were too anharmonic for this method or had imaginary modes came out at 0.3 to 4 times the measured value."}, "notes": ["The crystal is taken as perfectly ordered, and any mixing of its elements on one kind of site, as in a solid solution, would usually lower the conductivity, and greatly if their masses differ widely.", "An element's sites are numbered in the order in which the structure lists them.", "Wavevectors q are in the reciprocal axes of the conventional cell. After ≡ comes the shortest equivalent one.", "The values leave out spin–orbit coupling."], "caution": "Some of these results are doubtful; see the notes after them.", "values": {"conductivity_W_per_m_K": null}, "structure": {"cell": {"a": 6.592, "b": 14.595, "c": 6.214}, "sites": [["Rb", "4c", 0, 0.2048, 0.25], ["Rb", "4c", 0, 0.5848, 0.25], ["Pt", "4a", 0, 0, 0], ["As", "8g", 0.1837, 0.8937, 0.25]], "relaxed_in": "r²SCAN+rVV10", "starting_structure": "a calculated one from the Materials Project"}, "ground_state": {"method": "r²SCAN+rVV10", "program": "dft", "energy_above_hull_meV_per_atom": 0, "magnetic_order": "none"}, "notes_on_the_results": {"notes": ["The conductivity isn't settled, since in displacements as large as thermal motion's at 600 K the cubic forces are 32.7% of the harmonic ones, and we trust force constants of the lattice at rest only up to 30%. The fitted force constants give no imaginary phonon.", "Its phonons' widths are on average 14.0% of their frequencies, where we trust this perturbation theory only up to 8%. Without four-phonon scattering, whose calculated rates are unsure once they are so high, the mean width would be 8.1%. The solution itself came to 0.34 W/(m K), as a mean over directions. That and the figures below may be far off, and count as no values. In our tests, crystals that were too anharmonic mostly came out at 0.4 to 0.9 times their measured conductivities, but CuI at 4 times. The force constants were fitted to the forces in 128 randomly displaced supercells, with Born charges found by perturbation theory with r²SCAN.", "By direction, the solution came to 0.33 W/(m K) along a, 0.31 along b and 0.40 along c.", "The heat capacity is 1.38 MJ/(m³ K). In displacements as large as classical thermal motion's, the cubic forces are 33% of the harmonic ones. The strongest bonds set that figure, which says little of a loosely held atom. Over all the modes, most of which carry little heat, the phonons' widths are on average 14.0% of their frequencies, and would be 8.1% without four-phonon scattering. Four-phonon collisions make 24% of the scattering of those that carry the heat.", "Half of the heat is carried by phonons below 22 cm⁻¹, and nine tenths below 77, in a spectrum that reaches 292 and whose widest gap runs from 209 to 274. Half is carried by free paths of over 5.8 nm, in modes that hold 0.67% of the heat capacity. Half is carried by phonons that are faster than 1.4 km/s, and half by those that live longer than 3.7 ps. These medians follow whichever modes still carry the heat, so more scattering can raise them.", "By frequency, in steps of 20 cm⁻¹ from zero, the shares of the heat are 47, 25, 11, 8, 4 and 1%, with 4% above 120. By branch, counted from the lowest at each wavevector, the first 6 carry 24, 22, 22, 7, 4 and 1%, and the other 24 together 20%.", "These are the 8 modes with the largest shares of the heat on this mesh of 990 wavevectors, each with its number of equivalent wavevectors, its frequency, speed and lifetime, and their joint share: branch 1 at q = (0, 1/5, 0), ×2, 7 cm⁻¹, 1.6 km/s, 130 ps, 6.7%; branch 2 at q = (0, 0, 1/11), ×2, 8 cm⁻¹, 1.7 km/s, 70 ps, 4.3%; branch 3 at q = (0, 1/5, 0), ×2, 12 cm⁻¹, 2.5 km/s, 22 ps, 2.8%; branch 3 at q = (0, 1/5, 1/11), ×4, 19 cm⁻¹, 2.7 km/s, 8.7 ps, 2.4%; branch 3 at q = (0, 0, 1/11), ×2, 14 cm⁻¹, 2.8 km/s, 13 ps, 2.3%; branch 3 at q = (1/9, 0, 0), ×2, 14 cm⁻¹, 2.3 km/s, 14 ps, 2.0%; branch 3 at q = (1/9, 1/5, 0), ×4, 19 cm⁻¹, 2.4 km/s, 7.6 ps, 1.8%; branch 3 at q = (1/9, 1/5, 1/11), ×8, 22 cm⁻¹, 2.3 km/s, 4.7 ps, 1.8%. The modes nearest Γ also stand for the longer waves that the mesh misses, so their shares, and those of the lowest frequencies, depend on the mesh. The four-phonon rates are sampled at random, so the lifetime and share of a mode that is scattered mostly that way can be far off.", "It would be 29% higher without four-phonon scattering, the same with one isotope of each element, and 1% lower by relaxation times, which treat every collision as resisting the flow. Tunnelling between modes gives 34% of it, or 0.12 W/(m K), which is left out of the shares of the heat above. Our own correction for the longest sound waves, which phono3py's mesh samples poorly, gives 9% of the conductivity. In grains of 100 nm, whose walls scatter every phonon, it is 0.31 W/(m K), or 91% as much. That includes 0.12 W/(m K) of tunnelling, which was calculated again with the walls' scattering added to the modes' widths. Of the heat in those grains, tunnelling aside, half is carried below 26 cm⁻¹ and nine tenths below 81, and the lowest three branches carry 63%. With tunnelling, the conductivity within such a grain is 0.31 W/(m K) along a, 0.25 along b and 0.36 along c. Tunnelling isn't calculated again for the mean values without four-phonon scattering and with one isotope of each element, but is held at 0.12 W/(m K).", "By the fitted force constants, the lowest optical mode at Γ is 32 cm⁻¹, moving the atoms mostly along a, with 89% of its kinetic energy on Pt and 11% on As; and the lowest mode of the waves that double the cell, at the zone-boundary point q = (1, 0, 0) ≡ (0, 1, 0), is 25 cm⁻¹, moving the atoms mostly along c, with 46% of its kinetic energy on Pt, 31% on As and 23% on Rb (13% on Rb2). Under 40 cm⁻¹ the fit can be off by tens of cm⁻¹, and can hide a weak instability. A mode can be low because its atoms are heavy, so these shares needn't show which atom is held most loosely.", "At 600 K its phonons are strongly damped. Heat then also shifts their frequencies, which is left out, and can change the value by a third or more.", "A separate calculation of its harmonic spectrum, by frozen waves, found no imaginary mode at its own wavevectors.", "The remaining notes are on the crystal's structure and ground state.", "An estimate puts this formula's other structure higher. It rests on a stored DFT result in the DFT code's r²SCAN, shifted by a fit to the scale of the DFT code's r²SCAN+rVV10. Only the shift depends on a structure that a learned potential relaxed.", "At its size, the gap in r²SCAN+rVV10 is typically 20 to 40% too narrow, by our tests, and can be under half the real one."]}, "run_times": {"this_property": ["Drawing of randomly displaced supercells: 2 s on 4 vCPUs (AMD EPYC).", "r²SCAN+rVV10 single point, 122 runs: from 7 s (40 atoms, 4 k-points) to 27 s (50 atoms, 12 k-points) on 16 vCPUs, summing to 28 min.", "r²SCAN+rVV10 single point, 10 runs (30 atoms, 6 k-points): 20 to 24 s each on 4 vCPUs (AMD EPYC), summing to 3.6 min.", "r²SCAN DFPT permittivity and Born charges with their ground state (10 atoms, 128 k-points, 648-point k-mesh for the density and further k-points of its own for the field's response): 2.1 min on 16 vCPUs (AMD EPYC).", "phono3py and FourPhonon, phonon Boltzmann transport with three-phonon scattering and randomly sampled four-phonon processes, after a fit of force constants to given forces (10 atoms, 990 three-phonon q-points): 5.6 min on 16 vCPUs (AMD EPYC).", "Together these used 9.9 vCPU-hours."]}}